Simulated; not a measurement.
{"material": "In₀.₆₂₅Al₀.₃₇₅P/Zn₀.₃₇₅Cd₀.₆₂₅S on Ge(110)", "family": "junctions between semiconductors of different families", "design": {"substrate": "Ge", "face": "110", "first": "In0.625Al0.375P", "second": "Zn0.375Cd0.625S"}, "junction": "In₀.₆₂₅Al₀.₃₇₅P/Zn₀.₃₇₅Cd₀.₆₂₅S on Ge(110)", "substrate": "Ge", "face": "110", "method": "VASP. Each layer is strained to the substrate's lattice and relaxed in r²SCAN+rVV10. Its band edges are HSE06's, plus the shift that spin–orbit coupling gives the valence edge in r²SCAN. A superlattice of the two, relaxed in r²SCAN, lines them up. An alloy's conduction edge is the centre of its lowest unfolded valley. Its valence edge comes from the centre of its cell's three top levels, split again by the standard three-band formula, with its parents' calculated splitting under this strain and the cell's own strength of spin–orbit coupling.", "check_against_measurements": {"summary": "Against 14 measured junctions between families, the barrier for holes missed by 0.38 eV on average and by up to 0.75. Ten have germanium or its tin alloy as one side, six of them from one laboratory, and all ten steps came out too large in size. Only two join a III–V to a II–VI, and both came out about 0.2 eV too small. The other two, with silicon and copper chloride, came out 0.6 eV too small, and silicon-rich layers were left out of these rules after that was seen. Ten were measured on (001), where the offset depends on the interface's make-up, and all were calculated on (110). Barriers for electrons missed by 0.34 on average, their changes were no better than predicting none, and the gaps weren't scored.", "properties": {"barrier for holes": {"bar": "missed, with values 0.38 eV off on average against a bar of 0.34, though its error in a change is 0.17 where predicting no change has 0.49", "least_change_taken_as_resolved": "0.65 eV"}}, "failed": {"barrier for electrons": "an error in a change of 0.34 eV, against a bar of 0.17 and 0.33 for predicting no change"}}, "limits": "The atoms are at rest and the interfaces abrupt. Each layer is taken as coherent and uniform, whether or not it could be grown so. This method's gaps are mostly too small, by up to about 0.3 eV in cubic III–V compounds, 0.5 in cubic II–VI ones and 0.9 in ZnO, so it can close a narrow gap that is really open. Real interfaces between families mix and dope each other, which is left out. Against the centre of the top levels in cells of 256 atoms, in r²SCAN without spin–orbit coupling, an alloy's valence edge was mostly within 0.04 eV, but up to 0.12 too low in alloys of very unlike anions, whose highest, partly localised level lay up to 0.18 above it. The small cell also mixes the valleys, so the conduction edge can lie 0.3 eV above the cell's lowest level, and is then uncertain by about 0.1.", "definition": "A barrier is the step in energy that a carrier meets in passing from the first layer into the second, as the mean of the superlattice's two interfaces. For electrons it is the second layer's conduction edge less the first's, and for holes the first layer's valence edge less the second's.", "barriers_eV": {"HSE06": {"electrons": -0.551, "holes": 0.916}, "HSE06 with spin–orbit coupling": {"electrons": -0.551, "holes": 0.918}}, "alignment_as_calculated": "of type II, with electrons in the second layer and holes in the first, whose edges lie 1.52 eV apart, though its smaller barrier is near enough to zero for the method's error to change the type", "first_layer": {"material": "In0.625Al0.375P", "cell": "one special quasirandom structure of 32 atoms", "unstrained_a_by_Vegards_law_A": 5.727, "mean_strain_in_plane_percent": -1.34, "strain_along_growth_axis_percent": 0.77, "mean_tensile_stress_in_plane_GPa": -1.9, "mean_bond_lengths_A": {"Al–P": 2.374, "In–P": 2.523}, "band_gap_eV": {"HSE06": 2.089, "HSE06 with spin–orbit coupling": 2.075}, "HSE06_valleys_above_conduction_edge_eV": {"X": [0.15, 0.15, 0.0], "Δ": [0.26, 0.26, 0.09], "Γ": [0.23], "L": [0.63, 0.62, 0.42, 0.42]}, "splitting_of_top_two_valence_bands_from_its_parents_under_this_strain_eV": 0.058, "small_cells_own_highest_level_above_the_valence_edge_eV": 0.038, "structure_before_relaxing": {"cell_A": [[7.99, 0.0, 0.0], [0.0, 11.3, 0.0], [0.0, 0.0, 8.165]], "symbols": ["In", "P", "In", "P", "In", "P", "In", "P", "In", "P", "In", "P", "Al", "P", "Al", "P", "In", "P", "In", "P", "Al", "P", "In", "P", "Al", "P", "In", "P", "Al", "P", "Al", "P"], "positions_A": [[0.0, 0.0, 1.021], [0.0, 1.412, 3.062], [1.998, 2.825, 3.062], [1.998, 4.238, 1.021], [0.0, 0.0, 5.103], [0.0, 1.412, 7.145], [1.998, 2.825, 7.145], [1.998, 4.238, 5.103], [0.0, 5.65, 1.021], [0.0, 7.062, 3.062], [1.998, 8.475, 3.062], [1.998, 9.888, 1.021], [0.0, 5.65, 5.103], [0.0, 7.062, 7.145], [1.998, 8.475, 7.145], [1.998, 9.888, 5.103], [3.995, 0.0, 1.021], [3.995, 1.412, 3.062], [5.993, 2.825, 3.062], [5.993, 4.238, 1.021], [3.995, 0.0, 5.103], [3.995, 1.412, 7.145], [5.993, 2.825, 7.145], [5.993, 4.238, 5.103], [3.995, 5.65, 1.021], [3.995, 7.062, 3.062], [5.993, 8.475, 3.062], [5.993, 9.888, 1.021], [3.995, 5.65, 5.103], [3.995, 7.062, 7.145], [5.993, 8.475, 7.145], [5.993, 9.888, 5.103]]}, "structure_after_relaxing": {"cell_A": [[7.99, 0.0, 0.0], [0.0, 11.3, 0.0], [0.0, 0.0, 8.162]], "symbols": ["In", "P", "In", "P", "In", "P", "In", "P", "In", "P", "In", "P", "Al", "P", "Al", "P", "In", "P", "In", "P", "Al", "P", "In", "P", "Al", "P", "In", "P", "Al", "P", "Al", "P"], "positions_A": [[0.0, -0.046, 0.989], [-0.0, 1.399, 3.061], [2.034, 2.884, 3.1], [2.106, 4.321, 1.015], [-0.0, -0.045, 5.134], [0.0, 1.457, 7.144], [2.036, 2.899, 7.107], [1.998, 4.436, 5.112], [-0.0, 5.721, 0.977], [0.0, 6.992, 3.166], [2.036, 8.441, 3.097], [1.998, 9.73, 0.919], [0.0, 5.718, 5.131], [0.0, 7.163, 7.021], [2.031, 8.427, 7.109], [2.107, 9.848, 5.208], [3.995, -0.043, 0.988], [3.995, 1.284, 3.171], [5.956, 2.884, 3.1], [5.884, 4.321, 1.015], [3.995, -0.048, 5.133], [3.995, 1.339, 7.028], [5.955, 2.899, 7.107], [5.992, 4.436, 5.112], [3.995, 5.705, 0.988], [3.995, 6.875, 3.058], [5.954, 8.441, 3.097], [5.992, 9.73, 0.919], [3.995, 5.712, 5.127], [3.995, 7.048, 7.137], [5.96, 8.427, 7.109], [5.883, 9.848, 5.208]]}}, "second_layer": {"material": "Zn0.375Cd0.625S", "cell": "one special quasirandom structure of 32 atoms", "unstrained_a_by_Vegards_law_A": 5.678, "mean_strain_in_plane_percent": -0.49, "strain_along_growth_axis_percent": 0.24, "mean_tensile_stress_in_plane_GPa": -0.6, "mean_bond_lengths_A": {"Cd–S": 2.521, "Zn–S": 2.348}, "band_gap_eV": {"HSE06": 2.454, "HSE06 with spin–orbit coupling": 2.442}, "HSE06_valleys_above_conduction_edge_eV": {"Γ": [0.0], "L": [1.73, 1.73, 1.69, 1.69], "X": [1.93, 1.93, 1.85], "Δ": [2.06, 2.06, 2.02]}, "splitting_of_top_two_valence_bands_from_its_parents_under_this_strain_eV": 0.02, "small_cells_own_highest_level_above_the_valence_edge_eV": 0.006, "structure_before_relaxing": {"cell_A": [[7.99, 0.0, 0.0], [0.0, 11.3, 0.0], [0.0, 0.0, 8.054]], "symbols": ["Zn", "S", "Zn", "S", "Cd", "S", "Zn", "S", "Zn", "S", "Cd", "S", "Zn", "S", "Cd", "S", "Cd", "S", "Cd", "S", "Cd", "S", "Cd", "S", "Zn", "S", "Cd", "S", "Cd", "S", "Cd", "S"], "positions_A": [[0.0, 0.0, 1.007], [0.0, 1.412, 3.02], [1.998, 2.825, 3.02], [1.998, 4.238, 1.007], [0.0, 0.0, 5.034], [0.0, 1.412, 7.047], [1.998, 2.825, 7.047], [1.998, 4.238, 5.034], [0.0, 5.65, 1.007], [0.0, 7.062, 3.02], [1.998, 8.475, 3.02], [1.998, 9.888, 1.007], [0.0, 5.65, 5.034], [0.0, 7.062, 7.047], [1.998, 8.475, 7.047], [1.998, 9.888, 5.034], [3.995, 0.0, 1.007], [3.995, 1.412, 3.02], [5.993, 2.825, 3.02], [5.993, 4.238, 1.007], [3.995, 0.0, 5.034], [3.995, 1.412, 7.047], [5.993, 2.825, 7.047], [5.993, 4.238, 5.034], [3.995, 5.65, 1.007], [3.995, 7.062, 3.02], [5.993, 8.475, 3.02], [5.993, 9.888, 1.007], [3.995, 5.65, 5.034], [3.995, 7.062, 7.047], [5.993, 8.475, 7.047], [5.993, 9.888, 5.034]]}, "structure_after_relaxing": {"cell_A": [[7.99, 0.0, 0.0], [0.0, 11.3, 0.0], [0.0, 0.0, 8.049]], "symbols": ["Zn", "S", "Zn", "S", "Cd", "S", "Zn", "S", "Zn", "S", "Cd", "S", "Zn", "S", "Cd", "S", "Cd", "S", "Cd", "S", "Cd", "S", "Cd", "S", "Zn", "S", "Cd", "S", "Cd", "S", "Cd", "S"], "positions_A": [[0.037, 0.077, 1.006], [0.12, 1.452, 2.891], [1.957, 2.902, 2.971], [1.991, 4.242, 1.006], [0.036, 0.096, 5.031], [0.12, 1.452, 7.171], [1.957, 2.902, 7.091], [1.859, 4.099, 5.031], [0.038, 5.582, 1.006], [0.016, 6.804, 3.021], [1.954, 8.404, 2.971], [1.876, 9.965, 1.006], [0.036, 5.565, 5.031], [0.016, 6.804, 7.04], [1.954, 8.404, 7.091], [1.998, 9.826, 5.031], [3.97, 0.07, 1.006], [3.879, 1.59, 3.016], [6.038, 2.885, 2.971], [5.988, 4.436, 1.006], [3.965, 0.081, 5.031], [3.879, 1.59, 7.045], [6.038, 2.885, 7.091], [6.095, 4.304, 5.031], [3.947, 5.588, 1.006], [3.991, 6.941, 2.895], [6.048, 8.412, 2.973], [6.121, 10.023, 1.006], [3.92, 5.582, 5.031], [3.991, 6.941, 7.167], [6.048, 8.412, 7.089], [5.998, 9.886, 5.031]]}}, "superlattice_before_relaxing": {"cell_A": [[7.99, 0.0, 0.0], [0.0, 11.3, 0.0], [0.0, 0.0, 32.422]], "symbols": ["In", "P", "In", "P", "In", "P", "In", "P", "In", "P", "In", "P", "Al", "P", "Al", "P", "In", "P", "In", "P", "Al", "P", "In", "P", "Al", "P", "In", "P", "Al", "P", "Al", "P", "In", "P", "In", "P", "In", "P", "In", "P", "In", "P", "In", "P", "Al", "P", "Al", "P", "In", "P", "In", "P", "Al", "P", "In", "P", "Al", "P", "In", "P", "Al", "P", "Al", "P", "Zn", "S", "Zn", "S", "Cd", "S", "Zn", "S", "Zn", "S", "Cd", "S", "Zn", "S", "Cd", "S", "Cd", "S", "Cd", "S", "Cd", "S", "Cd", "S", "Zn", "S", "Cd", "S", "Cd", "S", "Cd", "S", "Zn", "S", "Zn", "S", "Cd", "S", "Zn", "S", "Zn", "S", "Cd", "S", "Zn", "S", "Cd", "S", "Cd", "S", "Cd", "S", "Cd", "S", "Cd", "S", "Zn", "S", "Cd", "S", "Cd", "S", "Cd", "S"], "positions_A": [[0.0, 11.254, 0.989], [0.0, 1.399, 3.061], [2.034, 2.884, 3.1], [2.106, 4.321, 1.015], [0.0, 11.255, 5.134], [0.0, 1.457, 7.144], [2.036, 2.899, 7.107], [1.998, 4.436, 5.112], [7.99, 5.721, 0.977], [0.0, 6.992, 3.166], [2.036, 8.441, 3.097], [1.998, 9.73, 0.919], [0.0, 5.718, 5.131], [0.0, 7.163, 7.021], [2.031, 8.427, 7.109], [2.107, 9.848, 5.208], [3.995, 11.257, 0.988], [3.995, 1.284, 3.171], [5.956, 2.884, 3.1], [5.884, 4.321, 1.015], [3.995, 11.252, 5.133], [3.995, 1.339, 7.028], [5.955, 2.899, 7.107], [5.992, 4.436, 5.112], [3.995, 5.705, 0.988], [3.995, 6.875, 3.058], [5.954, 8.441, 3.097], [5.992, 9.73, 0.919], [3.995, 5.712, 5.127], [3.995, 7.048, 7.137], [5.96, 8.427, 7.109], [5.883, 9.848, 5.208], [0.0, 11.254, 9.151], [0.0, 1.399, 11.222], [2.034, 2.884, 11.261], [2.106, 4.321, 9.176], [0.0, 11.255, 13.296], [0.0, 1.457, 15.305], [2.036, 2.899, 15.268], [1.998, 4.436, 13.273], [7.99, 5.721, 9.139], [0.0, 6.992, 11.328], [2.036, 8.441, 11.259], [1.998, 9.73, 9.081], [0.0, 5.718, 13.292], [0.0, 7.163, 15.183], [2.031, 8.427, 15.27], [2.107, 9.848, 13.37], [3.995, 11.257, 9.15], [3.995, 1.284, 11.333], [5.956, 2.884, 11.261], [5.884, 4.321, 9.176], [3.995, 11.252, 13.295], [3.995, 1.339, 15.189], [5.955, 2.899, 15.268], [5.992, 4.436, 13.273], [3.995, 5.705, 9.15], [3.995, 6.875, 11.219], [5.954, 8.441, 11.259], [5.992, 9.73, 9.081], [3.995, 5.712, 13.289], [3.995, 7.048, 15.299], [5.96, 8.427, 15.27], [5.883, 9.848, 13.37], [0.037, 0.077, 17.329], [0.12, 1.452, 19.214], [1.957, 2.902, 19.294], [1.991, 4.242, 17.329], [0.036, 0.096, 21.354], [0.12, 1.452, 23.494], [1.957, 2.902, 23.414], [1.859, 4.099, 21.354], [0.038, 5.582, 17.329], [0.016, 6.804, 19.344], [1.954, 8.404, 19.294], [1.876, 9.965, 17.329], [0.036, 5.565, 21.354], [0.016, 6.804, 23.363], [1.954, 8.404, 23.414], [1.998, 9.826, 21.354], [3.97, 0.07, 17.329], [3.879, 1.59, 19.34], [6.038, 2.885, 19.294], [5.988, 4.436, 17.329], [3.965, 0.081, 21.354], [3.879, 1.59, 23.368], [6.038, 2.885, 23.414], [6.095, 4.304, 21.354], [3.947, 5.588, 17.329], [3.991, 6.941, 19.218], [6.048, 8.412, 19.296], [6.121, 10.023, 17.329], [3.92, 5.582, 21.354], [3.991, 6.941, 23.49], [6.048, 8.412, 23.412], [5.998, 9.886, 21.354], [0.037, 0.077, 25.379], [0.12, 1.452, 27.264], [1.957, 2.902, 27.344], [1.991, 4.242, 25.379], [0.036, 0.096, 29.403], [0.12, 1.452, 31.543], [1.957, 2.902, 31.463], [1.859, 4.099, 29.403], [0.038, 5.582, 25.379], [0.016, 6.804, 27.394], [1.954, 8.404, 27.344], [1.876, 9.965, 25.379], [0.036, 5.565, 29.403], [0.016, 6.804, 31.413], [1.954, 8.404, 31.463], [1.998, 9.826, 29.403], [3.97, 0.07, 25.379], [3.879, 1.59, 27.389], [6.038, 2.885, 27.343], [5.988, 4.436, 25.379], [3.965, 0.081, 29.403], [3.879, 1.59, 31.418], [6.038, 2.885, 31.463], [6.095, 4.304, 29.403], [3.947, 5.588, 25.379], [3.991, 6.941, 27.268], [6.048, 8.412, 27.345], [6.121, 10.023, 25.379], [3.92, 5.582, 29.403], [3.991, 6.941, 31.539], [6.048, 8.412, 31.461], [5.998, 9.886, 29.403]]}, "superlattice_after_relaxing": {"cell_A": [[7.99, 0.0, 0.0], [0.0, 11.3, 0.0], [0.0, 0.0, 32.422]], "symbols": ["In", "P", "In", "P", "In", "P", "In", "P", "In", "P", "In", "P", "Al", "P", "Al", "P", "In", "P", "In", "P", "Al", "P", "In", "P", "Al", "P", "In", "P", "Al", "P", "Al", "P", "In", "P", "In", "P", "In", "P", "In", "P", "In", "P", "In", "P", "Al", "P", "Al", "P", "In", "P", "In", "P", "Al", "P", "In", "P", "Al", "P", "In", "P", "Al", "P", "Al", "P", "Zn", "S", "Zn", "S", "Cd", "S", "Zn", "S", "Zn", "S", "Cd", "S", "Zn", "S", "Cd", "S", "Cd", "S", "Cd", "S", "Cd", "S", "Cd", "S", "Zn", "S", "Cd", "S", "Cd", "S", "Cd", "S", "Zn", "S", "Zn", "S", "Cd", "S", "Zn", "S", "Zn", "S", "Cd", "S", "Zn", "S", "Cd", "S", "Cd", "S", "Cd", "S", "Cd", "S", "Cd", "S", "Zn", "S", "Cd", "S", "Cd", "S", "Cd", "S"], "positions_A": [[0.008, 11.374, 1.132], [-0.003, 1.535, 3.163], [2.036, 3.0, 3.131], [2.107, 4.235, 0.915], [-0.008, 11.325, 5.194], [-0.004, 1.54, 7.195], [2.028, 2.989, 7.143], [1.993, 4.544, 5.151], [8.011, 5.614, 1.098], [-0.004, 7.072, 3.175], [2.032, 8.528, 3.193], [1.987, 9.883, 1.084], [-0.003, 5.828, 5.173], [-0.002, 7.251, 7.08], [2.023, 8.513, 7.188], [2.102, 9.928, 5.298], [3.974, 11.369, 1.153], [3.988, 1.409, 3.296], [5.947, 2.993, 3.217], [5.874, 4.322, 1.092], [3.992, 11.326, 5.212], [3.993, 1.432, 7.084], [5.955, 2.987, 7.17], [5.988, 4.555, 5.201], [3.967, 5.645, 1.086], [3.978, 6.941, 3.086], [5.94, 8.527, 3.13], [5.99, 9.913, 1.021], [3.989, 5.819, 5.182], [3.988, 7.142, 7.194], [5.958, 8.511, 7.174], [5.876, 9.912, 5.264], [-0.003, 11.346, 9.212], [-0.001, 1.498, 11.28], [2.039, 2.974, 11.323], [2.105, 4.401, 9.226], [-0.002, 11.354, 13.35], [-0.003, 1.447, 15.442], [1.991, 2.926, 15.294], [1.996, 4.526, 13.349], [7.99, 5.801, 9.198], [0.002, 7.076, 11.387], [2.034, 8.526, 11.308], [1.993, 9.823, 9.144], [0.003, 5.817, 13.362], [0.009, 7.152, 15.321], [1.994, 8.473, 15.263], [2.098, 9.939, 13.407], [3.993, 11.343, 9.194], [3.996, 1.364, 11.365], [5.95, 2.973, 11.302], [5.879, 4.413, 9.229], [3.997, 11.339, 13.327], [3.999, 1.454, 15.184], [6.004, 2.929, 15.221], [5.997, 4.537, 13.303], [3.989, 5.791, 9.194], [3.991, 6.958, 11.255], [5.954, 8.522, 11.314], [5.991, 9.819, 9.14], [3.994, 5.818, 13.333], [3.99, 7.163, 15.302], [6.001, 8.472, 15.301], [5.892, 9.928, 13.426], [0.024, -0.037, 17.211], [0.128, 1.331, 19.135], [1.961, 2.816, 19.255], [2.002, 4.335, 17.414], [0.042, 0.03, 21.305], [0.123, 1.365, 23.448], [1.964, 2.809, 23.367], [1.864, 3.996, 21.313], [0.028, 5.711, 17.21], [0.012, 6.735, 19.344], [1.957, 8.311, 19.209], [1.891, 9.793, 17.152], [0.033, 5.458, 21.314], [0.017, 6.712, 23.309], [1.959, 8.319, 23.325], [2.001, 9.749, 21.26], [3.99, -0.024, 17.182], [3.882, 1.479, 19.225], [6.046, 2.797, 19.16], [5.988, 4.441, 17.237], [3.963, 0.017, 21.28], [3.879, 1.489, 23.32], [6.035, 2.792, 23.345], [6.1, 4.18, 21.258], [3.968, 5.714, 17.159], [4.001, 6.87, 19.189], [6.049, 8.317, 19.269], [6.114, 9.806, 17.195], [3.93, 5.474, 21.299], [3.995, 6.846, 23.434], [6.048, 8.326, 23.336], [6.0, 9.825, 21.289], [0.042, -0.018, 25.328], [0.125, 1.362, 27.208], [1.964, 2.813, 27.29], [2.0, 4.149, 25.325], [0.044, -0.012, 29.338], [0.116, 1.441, 31.421], [1.99, 2.873, 31.43], [1.873, 4.011, 29.334], [0.036, 5.48, 25.318], [0.018, 6.705, 27.323], [1.958, 8.307, 27.292], [1.879, 9.861, 25.314], [0.034, 5.461, 29.325], [0.008, 6.818, 31.252], [1.971, 8.403, 31.511], [2.006, 9.716, 29.363], [3.971, -0.024, 25.342], [3.878, 1.487, 27.365], [6.036, 2.788, 27.301], [5.987, 4.331, 25.322], [3.964, -0.021, 29.388], [3.873, 1.446, 31.445], [5.996, 2.862, 31.513], [6.097, 4.191, 29.377], [3.955, 5.501, 25.334], [3.996, 6.838, 27.241], [6.05, 8.313, 27.279], [6.124, 9.928, 25.313], [3.934, 5.478, 29.385], [4.0, 6.852, 31.556], [6.029, 8.415, 31.445], [5.997, 9.797, 29.323]]}, "run_times": ["r²SCAN+rVV10 relaxation of a strained layer in VASP, 2 runs (32 atoms): 849 to 3,606 s each on 16 vCPUs (AMD EPYC, Intel Xeon).", "r²SCAN and HSE06 levels of a strained layer in VASP, 2 runs (32 atoms): 1,204 to 1,648 s each on 16 vCPUs (AMD EPYC, Intel Xeon).", "r²SCAN levels of a strained layer, without and with spin–orbit coupling, in VASP, 2 runs (32 atoms): 408 to 443 s each on 16 vCPUs (AMD EPYC, Intel Xeon).", "r²SCAN relaxation of the superlattice in VASP (128 atoms): 3,087 s on 60 vCPUs (AMD EPYC)."]}